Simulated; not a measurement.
{"material": "amorphous Ge₃₈Ga₁₉Se₄₃", "nominal_atomic_percent": {"Ga": 19.0, "Ge": 38.0, "Se": 43.0}, "how_its_cells_were_made": "A learned potential (a NEP) cooled 6 melts of about 100 atoms (starting temperature 1200 K) at 0.7 K/ps, under 0.3 GPa, and another, PET-MAD, annealed them. VASP, in r²SCAN+rVV10 without spin, then relaxed each glass's atoms and volume at 0 K. The melts were cooled under a load, which was chosen to bring six trial glasses near their measured densities. So fast a quench leaves more disorder than a real glass has, and the composition may really crystallise or unmix.", "cell": "Number 3 of 6. One cell's values scatter about the glass's.", "atoms_in_the_cell": {"Ga": 18, "Ge": 37, "Se": 42}, "structure": {"method": "A learned potential's quench, last relaxed in r²SCAN+rVV10 by our DFT code.", "cubic_cell_side_angstrom": 13.482, "positions_angstrom": {"Ga": [[3.88, 8.21, 5.89], [8.01, 8.84, 10.87], [7.6, 1.69, 4.77], [0.45, 6.68, 6.12], [5.39, 6.32, 10.92], [13.46, 4.17, 7.92], [12.7, 3.75, 11.69], [4.96, 13.26, 0.76], [6.23, 8.05, 2.83], [7.8, 1.9, 8.42], [9.27, 10.04, 3.01], [6.64, 7.16, 8.32], [0.12, 0.49, 9.23], [8.77, 1.04, 1.57], [1.88, 1.49, 5.8], [1.39, 13.12, 0.13], [3.04, 2.49, 2.18], [2.06, 11.58, 7.17]], "Ge": [[12.5, 2.37, 1.49], [8.98, 5.9, 12.96], [6.43, 5.15, 5.24], [11.02, 1.62, 6.43], [7.8, 2.99, 2.65], [1.17, 9.13, 11.62], [12.6, 1.4, 11.21], [10.85, 9.66, 13.03], [12.56, 0.38, 13.47], [3.37, 4.71, 12.59], [4.88, 13.36, 8.38], [11.18, 10.24, 9.57], [13.27, 8.28, 1.81], [11.91, 2.06, 3.93], [9.34, 0.02, 5.28], [7.57, 10.75, 1.38], [10.29, 5.74, 1.64], [5.75, 9.1, 0.64], [1.31, 9.69, 3.32], [8.91, 6.15, 5.35], [7.03, 10.38, 6.44], [4.12, 0.55, 11.1], [9.89, 12.45, 9.49], [11.13, 7.31, 12.3], [2.36, 10.9, 13.07], [12.87, 9.65, 7.88], [10.35, 6.36, 8.24], [6.68, 4.78, 1.32], [0.99, 4.93, 12.94], [0.07, 7.31, 12.97], [9.12, 11.37, 13.06], [4.74, 3.38, 0.66], [1.35, 8.63, 9.07], [10.23, 8.05, 10.11], [5.55, 2.77, 5.56], [10.19, 0.92, 10.99], [10.07, 0.1, 13.25]], "Se": [[4.88, 6.2, 6.89], [3.17, 9.81, 1.55], [3.32, 9.57, 7.85], [13.1, 4.51, 5.61], [8.44, 2.44, 10.61], [6.81, 12.9, 2.3], [12.63, 10.76, 11.54], [10.52, 0.06, 3.11], [9.28, 11.0, 5.3], [3.24, 3.19, 4.66], [0.97, 3.9, 1.74], [4.55, 11.76, 12.28], [1.49, 2.28, 8.13], [11.62, 10.15, 1.84], [1.59, 6.33, 8.26], [8.25, 8.28, 7.01], [7.97, 8.14, 13.21], [3.83, 4.56, 10.29], [9.73, 4.23, 3.47], [8.02, 12.99, 7.98], [4.28, 6.91, 12.97], [5.71, 8.64, 9.99], [8.62, 7.67, 3.31], [5.24, 5.82, 3.19], [11.7, 4.49, 9.48], [2.94, 0.04, 2.1], [3.54, 13.14, 6.11], [1.75, 12.22, 9.46], [12.18, 6.47, 2.91], [0.32, 0.49, 4.37], [2.13, 1.42, 12.11], [2.08, 7.47, 4.45], [7.42, 5.49, 9.83], [7.91, 11.33, 11.01], [5.8, 1.6, 12.88], [11.86, 7.86, 6.64], [11.03, 3.7, 0.11], [5.37, 2.35, 8.04], [0.11, 10.88, 6.03], [8.83, 3.1, 6.62], [5.35, 9.6, 4.59], [11.77, 13.18, 7.85]]}}, "density": {"method": "The volume that VASP's r²SCAN+rVV10 gave after the learned potential's quench.", "known_error": "It was about 4% under the measured density in 32 chalcogenide glasses and films.", "g_per_cm3": 4.92}, "thermal_conductivity": {"method": "Calculated by the harmonic theory of Allen and Feldman, in r²SCAN+rVV10 without spin, by our plane-wave PAW DFT code. That relaxed the cell's atoms again at its volume, to 0.003 eV/Å, and found its force constants by perturbation theory, at 420 eV and Γ. They were interpolated to 4×4×4 wavevectors, with the long-ranged forces of the Born charges. A mode's diffusivity sums its couplings to the others by the heat flux, and we gave that sum's delta function a Gaussian's standard deviation of 0.5 meV, which is four spacings of the lower half of the modes. The modes have Bose–Einstein statistics, and the structure is frozen at every temperature. Anharmonicity, the long free paths of sound waves, any electrons' heat and a film's interfaces are left out.", "known_error": "It usually reads low, and it failed its check on changes. For about 35 chalcogenide glasses and films at room temperature, it gave a median of about 0.75 of the measured value, and 0.6 to 1.15 for eight in ten. Most bulk selenides read about 0.7, as did Ge₂Sb₂Te₅, the best-measured film, while one laboratory's films and two Te-rich glasses mostly read high. It followed the changes among bulk Ge–Ga–Se glasses, but among like tellurides it did worse than assuming none. Other temperatures are unchecked, and many such glasses soften or crystallise below 600 K.", "at_300_k_w_per_m_k": 0.244, "along_x_y_and_z_at_300_k_w_per_m_k": [0.248, 0.249, 0.236], "by_temperature_w_per_m_k": {"100 K": 0.209, "150 K": 0.229, "200 K": 0.238, "250 K": 0.242, "300 K": 0.244, "400 K": 0.247, "500 K": 0.248, "600 K": 0.249}}, "dielectric_response": {"method": "Perturbation theory in r²SCAN+rVV10 by our DFT code, on one shifted k-point, with the ions' part from the harmonic modes at Γ. One soft mode can dominate that part in a cell.", "known_error": "These weren't checked against measurements, and defect levels in a quenched cell's gap can inflate them. In 99 chalcogenide cells the electronic constant was a median 6% above that of a method in VASP, and the static one 9%. In this cell, the program warned that the k-points may be too few for this response.", "electronic_dielectric_constant": 12.0, "static_dielectric_constant": 20.0, "mean_born_charges_e": {"Ga": 2.31, "Ge": 1.31, "Se": -2.15}}, "run_times": ["r²SCAN+rVV10 relaxation, perturbation theory with a field and Allen–Feldman sums in our DFT code (97 atoms): 2,689 s on 16 vCPUs (AMD EPYC)."]}